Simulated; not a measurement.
{"formula": "CuV5O12", "space_group": "C2", "property": "orbital make-up of the electronic states", "method": {"name": "r²SCAN+U (U = 1 eV on V), with Löwdin's projections of the states", "program": "our DFT code", "known_error": "In our tests on eleven compounds of Cr to Ni, VASP's U, which acts on other orbitals than our DFT code's, gave the d states 1 to 9 points more of the valence edge, in one made the lowest empty state another band's, and moved the d states' centre up by up to 0.4 eV and the anion's p down by up to 0.6 in the five where those were compared, while another choice of orbitals often changes a share by 10 to 60% of itself."}, "notes": ["Our DFT code projects the states on free atoms' orbitals, made orthogonal by Löwdin's method, and our own script averages over energy, so counts and shares are approximate.", "A shell's centre is the mean energy of the middle 80% of its filled states, over all its element's atoms, and its marks are the means around their 10% and 90% points. Its count includes its share of the bonds, so a formally empty shell has one too.", "What a shell has below the lowest energy that is counted, as in the 2s bands of N, O and F, is left out, so its count can be short.", "Energies are from the valence-band top, and states are counted down to −12 eV. A shell may have gaps between its marks, so its centre is a mean and needn't be a level. Weight in a distant band can pull a mark far out, and the centre too.", "The U lowers the filled states of the shell that it acts on and raises the empty ones, so these figures depend on its size.", "The shares of the highest filled and the lowest empty state are means over any states that are degenerate with them. Those within 0.3 eV can differ, since a flatter band nearby can outweigh that state.", "The rest of the states lies in shells that aren't named, such as most elements' outer s, or in no orbital, as between the atoms. Most metals' empty p shells aren't projected on, so their neighbours' counts and shares take in part of that weight.", "The remaining notes are on the crystal's structure and ground state.", "r²SCAN binds monovalent Cu in oxides too weakly against divalent Cu and the metal, by about 0.1 eV for each Cu atom in our test against measurement. So it makes Cu₂O unstable against CuO and Cu, though the real one is stable.", "In our tests on oxides, the gap in r²SCAN with a U missed measured ones by 0.5 eV on average, and was about as often too wide as too narrow.", "r²SCAN+U can choose the wrong magnetic order, or give one to a crystal that really has none."], "caution": "The crystal's structure or ground state is in some doubt; see the notes after the results.", "values": {"filled_shells": {"Cu 3d": {"electrons_per_atom": 9.5, "centre_eV": -1.08, "lower_mark_eV": -3.6, "upper_mark_eV": -0.3}, "V 3d": {"electrons_per_atom": 2.9, "centre_eV": -5.09, "lower_mark_eV": -6.7, "upper_mark_eV": -1.1}, "O 2p": {"electrons_per_atom": 4.8, "centre_eV": -4.76, "lower_mark_eV": -6.5, "upper_mark_eV": -3.0}}, "shares_within_0.3_eV_of_the_valence_band_top_percent": {"Cu 3d": 63, "V 3d": 19, "O 2p": 13, "the rest": 5}, "shares_within_0.3_eV_of_the_conduction_band_bottom_percent": {"V 3d": 87, "O 2p": 10, "Cu 3d": 1, "the rest": 2}, "shares_of_the_highest_filled_state_percent": {"Cu 3d": 66, "V 3d": 17, "O 2p": 11, "the rest": 6}, "shares_of_the_lowest_empty_state_percent": {"V 3d": 93, "O 2p": 4, "the rest": 2}, "other_spins_edge_below_the_valence_band_top_eV": 0.17, "other_spins_edge_above_the_conduction_band_bottom_eV": 0.48, "top_and_bottom_have_opposite_spins": false}, "structure": {"cell": {"a": 9.858, "b": 8.831, "c": 5.806, "beta": 109.63}, "sites": [["Cu", "2a", 0, 0.9966, 0], ["V", "2b", 0, 0.8258, 0.5], ["V", "4c", 0.1978, 0.4965, 0.4838], ["V", "4c", 0.2063, 0.3143, 0.9979], ["O", "4c", 0.1119, 0.8308, 0.8728], ["O", "4c", 0.121, 0.9877, 0.4283], ["O", "4c", 0.1305, 0.4122, 0.1954], ["O", "4c", 0.1357, 0.6752, 0.4658], ["O", "4c", 0.1457, 0.3914, 0.6949], ["O", "4c", 0.1551, 0.1371, 0.987]], "relaxed_in": "r²SCAN+U (U = 1 eV on V)", "starting_structure": "a calculated one from the Materials Project"}, "ground_state": {"method": "r²SCAN+U", "program": "our DFT code", "energy_above_hull_meV_per_atom": 20, "magnetic_order": "ferromagnetic"}, "notes_on_the_results": {"notes": ["The remaining notes are on the crystal's structure and ground state.", "The crystal's relaxation began in space group C2 with 36 atoms in the primitive cell, and ended within 0.03 Å of a smaller cell in that group.", "The electrons with a U may settle in several states, and this is the lowest that a search found in this cell."]}, "run_times": {"this_property": ["Our DFT code, r²SCAN+U single point with density of states (36 atoms, 75 k-points, 405-point k-mesh for the density of states, spin-polarised): 11 min on 16 vCPUs (AMD EPYC)."]}}